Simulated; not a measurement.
{"formula": "Rb3Ca2CdF9", "space_group": "P-3m1", "property": "refractive index and optical absorption", "method": {"name": "r²SCAN by independent particles, moved to HSE06's gap, without excitons, local fields, phonons or spin–orbit coupling", "program": "dft", "known_error": "In our tests on 54 crystals with direct gaps over 1.2 eV, it missed the refractive index measured below the gap by 3% on average, while Abbe numbers were about a quarter too high, and absorption near the edge was often only half the measured."}, "notes": ["The onsets rest on HSE06's gap, which is too narrow in such halides, and leave out excitons, which lower a real edge and so take back part of that error. In our tests on five, that gap lay from 1.5 eV under the measured edge of absorption to 0.3 above it.", "The remaining notes are on the crystal's structure and ground state.", "The gap of a halide in r²SCAN is typically 25 to 35% too narrow, by our tests."], "values": {"refractive_index_at_long_wavelengths": 1.45, "electronic_permittivity": 2.11, "refractive_index_at_589_nm": 1.46, "birefringence_at_long_wavelengths": 0.0, "birefringence_at_589_nm": 0.0, "abbe_number": 94, "onset_of_direct_absorption_at_1_per_μm_eV": 8.22, "onset_above_band_gap_eV": 0.71, "onset_of_direct_absorption_at_10_per_μm_eV": 8.68, "direct_absorption_at_589_nm_per_μm": 0, "efficiency_of_an_ideal_solar_cell_0.5_μm_thick_by_direct_absorption_percent": 0.0}, "structure": {"cell": {"a": 6.274, "c": 7.688}, "sites": [["Rb", "1a", 0, 0, 0], ["Rb", "2d", "1/3", "2/3", 0.3378], ["Ca", "2d", "1/3", "2/3", 0.8337], ["Cd", "1b", 0, 0, 0.5], ["F", "3e", 0.5, 0, 0], ["F", "6i", 0.1666, 0.8334, 0.6659]], "relaxed_in": "r²SCAN", "starting_structure": "a calculated one from the Alexandria database"}, "ground_state": {"method": "r²SCAN", "program": "dft", "energy_above_hull_meV_per_atom": 0, "magnetic_order": "none"}, "notes_on_the_results": {"notes": ["Every transition is moved up by 1.31 eV, which makes the least direct gap 7.61 eV, as in HSE06. The band gap in HSE06 is 7.51 eV, and without phonons nothing is absorbed between the two.", "The transition across r²SCAN's least direct gap, at Γ, is forbidden or nearly so: its Kane energy 2|p|²/m is under 0.01 eV. The first transition at that point whose mean Kane energy is 1 eV or more lies 0.61 eV higher.", "Direct absorption that is under 1 per μm, but can still matter in a thick piece, begins at the least direct gap of 7.61 eV.", "The polarisations' onsets lie close together: their spread, from where one reaches 1 per μm to where all do, is 0.01 eV.", "Up to 15 eV, the mean ε₂, smoothed by 0.1 eV, has peaks of 0.97 at 9.5 eV, 3.2 at 11.9 eV and 1.0 at 13.6 eV."]}, "run_times": {"this_property": ["HSE06 single point with band energies (15 atoms, 18 k-points, bands at 2 k-points): 9 s on 16 vCPUs (AMD EPYC).", "r²SCAN single point with independent-particle optics (15 atoms, 100 k-points, 132 bands, k·p interpolation between the k-points): 94 s on 4 vCPUs (Intel Xeon).", "r²SCAN single point with independent-particle optics (15 atoms, 100 k-points, 1 k-point for the optics, 46 empty bands): 28 s on 4 vCPUs (Intel Xeon).", "Together these used 11 vCPU-minutes."]}}